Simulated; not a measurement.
{"formula": "TiV6Al2", "space_group": "C2/m", "property": "altermagnetism and spin splitting", "method": {"name": "r²SCAN", "program": "dft", "known_error": "Its classing of a given order agreed with a second analysis for all 137 antiferromagnets in our tests, so it is as sure as the calculated order and structure."}, "notes": ["In the calculated order, spins are opposed in all of the V1–V3 pairs at 2.55 Å and in all of the V2–V3 pairs at 2.55 Å. An element's sites are numbered as they come in the structure. The real crystal's pattern can be another.", "The remaining notes are on the crystal's structure and ground state.", "r²SCAN can give a metal moments that are too large, or that the real one lacks, and can choose the wrong order.", "r²SCAN's large moments on V made several metals' volumes over 5% too large in our tests."], "values": {"is_altermagnet": false, "largest_spin_moment_within_a_sphere_μB": 1.61}, "structure": {"cell": {"a": 12.581, "b": 4.364, "c": 5.156, "beta": 112.31}, "sites": [["Ti", "2a", 0, 0, 0], ["V", "4i", 0.2328, 0, 0.1329], ["V", "4i", 0.3388, 0, 0.6796], ["V", "4i", 0.4471, 0, 0.2274], ["Al", "4i", 0.1177, 0, 0.571]], "relaxed_in": "r²SCAN", "starting_structure": "a calculated one from the Alexandria database"}, "ground_state": {"method": "r²SCAN", "program": "dft", "energy_above_hull_meV_per_atom": 79, "magnetic_order": "antiferromagnetic"}, "notes_on_the_results": {"notes": ["It isn't an altermagnet, since a translation takes one spin's atoms to the other's, which makes the two spins' bands the same at every k-point. None of the orders that were searched is one."]}}